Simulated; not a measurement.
{"formula": "C13H13NOS", "space_group": "Pc", "property": "electric field gradients and quadrupole couplings", "method": {"name": "r²SCAN+rVV10", "program": "dft", "known_error": "In our tests on 74 crystals, 83 quadrupole couplings of various elements lay typically 10% from the measured ones, and within 25% four times in five, though small ones can be far off."}, "notes": ["The gradients are for atoms at rest. Vzz is the tensor's principal value of largest size. A coupling is the size of eQVzz/h, for the isotope's tabulated quadrupole moment Q (Stone, IAEA, INDC(NDS)-0833, 2021). A site's number counts its element's sites in the structure's order.", "Our tests had no ²H, and no ¹⁴N in a molecule. Where water or a CH₃, NH₃ or NH₄ group turns, a measured coupling is an average, and can be far smaller.", "The remaining notes are on the crystal's structure and ground state.", "In a crystal of molecules, the gap in r²SCAN+rVV10 was typically 35 to 45% narrower than by G₀W₀ in our tests."], "structure": {"cell": {"a": 13.699, "b": 5.107, "c": 8.086, "beta": 106.77}, "sites": [["C", "2a", 0, 0.0333, 0], ["C", "2a", 0.0103, 0.4164, 0.8349], ["C", "2a", 0.0579, 0.199, 0.9288], ["C", "2a", 0.1691, 0.1502, 0.9573], ["C", "2a", 0.3669, 0.2925, 0.1467], ["C", "2a", 0.4144, 0.4672, 0.0619], ["C", "2a", 0.423, 0.0833, 0.238], ["C", "2a", 0.516, 0.4359, 0.0685], ["C", "2a", 0.5247, 0.0518, 0.2455], ["C", "2a", 0.5723, 0.2286, 0.1619], ["C", "2a", 0.8511, 0.2987, 0.8846], ["C", "2a", 0.8972, 0.0805, 0.9784], ["C", "2a", 0.9077, 0.4655, 0.8116], ["H", "2a", 0.0354, 0.1373, 0.5723], ["H", "2a", 0.054, 0.4502, 0.2791], ["H", "2a", 0.1887, 0.0557, 0.4848], ["H", "2a", 0.1941, 0.213, 0.847], ["H", "2a", 0.3714, 0.3689, 0.4923], ["H", "2a", 0.3871, 0.0551, 0.8041], ["H", "2a", 0.552, 0.4249, 0.5028], ["H", "2a", 0.5676, 0.1124, 0.815], ["H", "2a", 0.6964, 0.2529, 0.0702], ["H", "2a", 0.7062, 0.0312, 0.2268], ["H", "2a", 0.7288, 0.5134, 0.8044], ["H", "2a", 0.8533, 0.0514, 0.5347], ["H", "2a", 0.8725, 0.3642, 0.2392], ["O", "2a", 0.7498, 0.3431, 0.866], ["N", "2a", 0.6773, 0.2082, 0.1798], ["S", "2a", 0.239, 0.3467, 0.145]], "relaxed_in": "r²SCAN+rVV10", "starting_structure": "a measured one from the Crystallography Open Database"}, "values": {"sites": {"C1": {"Vzz_1e21_V_per_m2": 3.07, "asymmetry": 0.05}, "C2": {"Vzz_1e21_V_per_m2": 2.99, "asymmetry": 0.09}, "C3": {"Vzz_1e21_V_per_m2": 2.13, "asymmetry": 0.56}, "C4": {"Vzz_1e21_V_per_m2": 2.71, "asymmetry": 0.41}, "C5": {"Vzz_1e21_V_per_m2": -2.16, "asymmetry": 0.26}, "C6": {"Vzz_1e21_V_per_m2": 3.26, "asymmetry": 0.05}, "C7": {"Vzz_1e21_V_per_m2": 3.12, "asymmetry": 0.07}, "C8": {"Vzz_1e21_V_per_m2": 2.03, "asymmetry": 0.29}, "C9": {"Vzz_1e21_V_per_m2": 2.06, "asymmetry": 0.28}, "C10": {"Vzz_1e21_V_per_m2": -3.0, "asymmetry": 0.54}, "C11": {"Vzz_1e21_V_per_m2": -3.65, "asymmetry": 0.2}, "C12": {"Vzz_1e21_V_per_m2": 1.84, "asymmetry": 0.42}, "C13": {"Vzz_1e21_V_per_m2": 2.03, "asymmetry": 0.29}, "H1": {"Vzz_1e21_V_per_m2": 2.87, "asymmetry": 0.06, "isotope": "2H", "quadrupole_coupling_size_MHz": 0.198, "highest_NQR_line_MHz": 0.152}, "H2": {"Vzz_1e21_V_per_m2": 2.82, "asymmetry": 0.06, "isotope": "2H", "quadrupole_coupling_size_MHz": 0.195, "highest_NQR_line_MHz": 0.149}, "H3": {"Vzz_1e21_V_per_m2": 2.69, "asymmetry": 0.03, "isotope": "2H", "quadrupole_coupling_size_MHz": 0.186, "highest_NQR_line_MHz": 0.141}, "H4": {"Vzz_1e21_V_per_m2": 2.72, "asymmetry": 0.03, "isotope": "2H", "quadrupole_coupling_size_MHz": 0.188, "highest_NQR_line_MHz": 0.142}, "H5": {"Vzz_1e21_V_per_m2": 2.85, "asymmetry": 0.05, "isotope": "2H", "quadrupole_coupling_size_MHz": 0.197, "highest_NQR_line_MHz": 0.15}, "H6": {"Vzz_1e21_V_per_m2": 2.83, "asymmetry": 0.05, "isotope": "2H", "quadrupole_coupling_size_MHz": 0.196, "highest_NQR_line_MHz": 0.149}, "H7": {"Vzz_1e21_V_per_m2": 2.84, "asymmetry": 0.08, "isotope": "2H", "quadrupole_coupling_size_MHz": 0.196, "highest_NQR_line_MHz": 0.151}, "H8": {"Vzz_1e21_V_per_m2": 2.9, "asymmetry": 0.07, "isotope": "2H", "quadrupole_coupling_size_MHz": 0.201, "highest_NQR_line_MHz": 0.154}, "H9": {"Vzz_1e21_V_per_m2": 3.26, "asymmetry": 0.16, "isotope": "2H", "quadrupole_coupling_size_MHz": 0.225, "highest_NQR_line_MHz": 0.178}, "H10": {"Vzz_1e21_V_per_m2": 3.47, "asymmetry": 0.15, "isotope": "2H", "quadrupole_coupling_size_MHz": 0.24, "highest_NQR_line_MHz": 0.188}, "H11": {"Vzz_1e21_V_per_m2": 2.6, "asymmetry": 0.18, "isotope": "2H", "quadrupole_coupling_size_MHz": 0.18, "highest_NQR_line_MHz": 0.143}, "H12": {"Vzz_1e21_V_per_m2": 2.88, "asymmetry": 0.07, "isotope": "2H", "quadrupole_coupling_size_MHz": 0.199, "highest_NQR_line_MHz": 0.153}, "H13": {"Vzz_1e21_V_per_m2": 2.93, "asymmetry": 0.08, "isotope": "2H", "quadrupole_coupling_size_MHz": 0.203, "highest_NQR_line_MHz": 0.156}, "O": {"Vzz_1e21_V_per_m2": 14.3, "asymmetry": 0.72, "isotope": "17O", "quadrupole_coupling_size_MHz": 8.84, "highest_NQR_line_MHz": 2.45}, "N": {"Vzz_1e21_V_per_m2": -7.64, "asymmetry": 0.3, "Vzz_axis": "at 73° to the line to its nearest atom, an H", "isotope": "14N", "quadrupole_coupling_size_MHz": 3.78, "highest_NQR_line_MHz": 3.11}, "S": {"Vzz_1e21_V_per_m2": -27.3, "asymmetry": 0.58, "isotope": "33S", "quadrupole_coupling_size_MHz": 45.9, "highest_NQR_line_MHz": 24.2}}}, "ground_state": {"method": "r²SCAN+rVV10", "program": "dft", "energy_above_hull_meV_per_atom": 157, "magnetic_order": "none"}, "notes_on_the_results": {"notes": ["By Löwdin's projections, N's p orbital along the axis of Vzz holds 1.68 electrons, and the two across it 1.28 each on average. These counts move charge from anions to cations, so they compare only between sites with like neighbours, and to about 0.03 electron. In our tests such counts followed large changes of a gradient, but not always those of about 10%."]}, "run_times": {"this_property": ["r²SCAN+rVV10 single point with electric field gradients (58 atoms, 80 k-points): 21 s on 16 vCPUs (Intel Xeon).", "r²SCAN+rVV10 single point (58 atoms, 80 k-points): 69 s on 16 vCPUs (Intel Xeon).", "Together these used 24 vCPU-minutes."]}}